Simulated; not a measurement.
{"formula": "Zr2Fe5GaB2", "space_group": "P4/mbm", "property": "relaxed structure and formation energy", "method": {"name": "r²SCAN", "program": "dft", "known_error": "On magnetic metals in our tests, it missed measured formation enthalpies by 0.08 eV per atom and volumes by 2% on average. Its competing phases and elements may have used any of our builds. Put on one zero, their energies agreed within 0.13 meV per atom in nine of ten, but about one magnetic run in fifty ended in another state."}, "notes": ["A learned potential took the relaxation's first steps, and DFT finished it. No distortion of lower symmetry was looked for, except any that an order of spins or orbitals brings, so the crystal may be unstable against one.", "The hull is built from a list of measured and predicted phases of these elements, in the same method. Most of those were relaxed by a learned potential and then loosely by DFT, which in a few left the potential's cell as it was.", "In our tests the cohesive energies of 22 transition metals missed by 0.4 eV per atom on average, and a compound carries its elements' errors in proportion.", "The states at the Fermi level are averaged over about 0.1 eV.", "A label such as Fe1 counts that element's sites, in the structure's order.", "Our list of phases has no other structure of this formula, so none was compared.", "r²SCAN puts the magnetic metals Cr, Fe and Co too low in energy beside many of their compounds, so one that has been made can seem unstable, most of all where that element is among its competing phases. In our tests, the formation energies of CoSb, Co₂P, Zr₂Co, HfCo₂, FeGe, FeSi and Cr₃Si lay about 0.1 to 0.2 eV per atom above measured ones, but those of Pt's alloys with Cr or Fe (CrPt₃, FePt, FePt₃ and Fe₃Pt) lay about as far below.", "r²SCAN can give a metal moments that are too large, or that the real one lacks, and can choose the wrong order."], "caution": "Some of these results are doubtful; see the notes after them.", "values": {"formation_energy_eV_per_atom": -0.262, "energy_above_hull_meV_per_atom": 202, "cohesive_energy_eV_per_atom": 5.25, "band_gap_eV": 0.0, "states_at_fermi_level_per_eV_per_atom": 0.6, "unenhanced_sommerfeld_coefficient_mJ_per_K2_per_mol_of_atoms": 1.42, "density_g_per_cm3": 7.46, "volume_Å3_per_atom": 12.31, "magnetic_order": "antiferromagnetic", "kind_of_order_is_decided_in_this_method": false, "net_moment_μB_per_formula_unit": 0.0, "dimensions_of_bonding": 3, "is_polar": false, "nearest_neighbours_Å": {"Fe–B": 2.15, "Zr–B": 2.52, "Fe–Ga": 2.59}, "neighbours": {"Zr": "3 B (1 at 2.52 and 2 at 2.67 Å), 10 Fe (2 at 2.75 and 8 at 2.79 Å), 2 Zr at 3.19 Å and 2 Ga at 3.22 Å", "Fe1": "4 B at 2.15 Å, 4 Fe at 2.48 Å and 4 Zr at 2.75 Å", "Fe2": "2 B at 2.18 Å (94° apart), 4 Fe (1 at 2.48, 1 at 2.65 and 2 at 2.89 Å), 2 Ga at 2.59 Å and 4 Zr at 2.79 Å", "Ga": "8 Fe at 2.59 Å, 2 Ga at 3.19 Å and 4 Zr at 3.22 Å", "B": "6 Fe (2 at 2.15 and 4 at 2.18 Å) and 3 Zr (1 at 2.52 and 2 at 2.67 Å)"}, "lowest_mixture_of_other_formulas": [{"formula": "Fe", "share_of_atoms": 0.5}, {"formula": "ZrB2", "space_group": "P6/mmm", "share_of_atoms": 0.3, "formation_energy_eV_per_atom": -1.063, "structure_is_from": "the Materials Project"}, {"formula": "ZrGa", "space_group": "I4_1/amd", "share_of_atoms": 0.2, "formation_energy_eV_per_atom": -0.724, "structure_is_from": "the Materials Project"}], "energy_above_that_mixture_meV_per_atom": 202}, "structure": {"cell": {"a": 8.78, "c": 3.195}, "sites": [["Zr", "4g", 0.1805, 0.6805, 0], ["Fe", "2c", 0, 0.5, 0.5], ["Fe", "8j", 0.0623, 0.2241, 0.5], ["Ga", "2a", 0, 0, 0], ["B", "4g", 0.3836, 0.8836, 0]], "relaxed_in": "r²SCAN", "before_relaxation": {"source": "a calculated one from the Alexandria database", "space_group": "P4/mbm", "cell": {"a": 8.763, "c": 3.087}, "sites": [["Zr", "4g", 0.1764, 0.6764, 0], ["Fe", "2c", 0, 0.5, 0.5], ["Fe", "8j", 0.0678, 0.2219, 0.5], ["Ga", "2a", 0, 0, 0], ["B", "4g", 0.3804, 0.8804, 0]]}}, "notes_on_the_results": {"notes": ["The formation energy is relative to ω-Zr (lower in r²SCAN than its usual form), ferromagnetic bcc Fe, α-Ga and α-rhombohedral B.", "The magnetic order is undecided, since the lowest states are too close to rank with confidence.", "Against the structure on which the magnetic orders were first compared, the lowest one's relaxation strains the crystal by up to 1.3% and shifts atoms by up to 0.05 Å."]}, "run_times": {"relaxation_and_ground_state": ["The learned potential PET-OMat, first guess at the structure, which DFT may not use (20 atoms): 11 s on 4 vCPUs (Intel Xeon).", "r²SCAN single point, 3 runs (20 atoms): from 17 s (192 k-points, light settings) to 29 s (63 k-points, spin-polarised) on 4 vCPUs (Intel Xeon), summing to 75 s.", "r²SCAN single point, 87 runs (spin-polarised): from 9 s to 2.8 min (both of those: 20 atoms, 192 k-points, light settings) on 16 vCPUs, summing to 43 min.", "r²SCAN relaxation, 8 runs (spin-polarised): from 17 s (20 atoms, 144 k-points, 6 steps) to 71 s (20 atoms, 144 k-points, 9 steps) on 16 vCPUs, summing to 5.6 min.", "r²SCAN single point, 2 runs (20 atoms, spin-polarised, light settings): 19 s (192 k-points) and 33 s (162 k-points) on 16 vCPUs (AMD EPYC).", "r²SCAN single point with band energies (40 atoms, 200 k-points, bands at 58 k-points, spin-polarised): 72 s on 16 vCPUs (AMD EPYC).", "Together these used 14 vCPU-hours."]}}